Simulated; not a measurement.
{"formula": "NaAgRe2O8", "space_group": "C2/m", "property": "spin–orbit splittings at the band edges", "method": {"name": "r²SCAN with spin–orbit coupling", "program": "dft", "known_error": "In our tests on 11 semiconductors with no atom heavier than tellurium, r²SCAN's split-off energies were typically 5% under the measured ones (in Carrier and Wei, arXiv:cond-mat/0403409), while its gaps are usually too narrow, and its spin splittings have had only one test against measurement (Sakano et al., arXiv:1205.3005)."}, "notes": ["The bands, and so the gap, were made self-consistent with spin–orbit coupling, with no atom moved.", "The crystal has an inversion, which with time reversal keeps every level twofold, so no band's spins are split.", "Coordinates of k are in the reciprocal axes of the conventional cell.", "The remaining notes are on the crystal's structure and ground state.", "r²SCAN+rVV10 puts Cu's and Ag's filled d levels too high, so such a compound's gap is typically 0.8 to 1.5 eV too narrow, and can close."], "caution": "The crystal's structure or ground state is in some doubt; see the notes after the results.", "structure": {"cell": {"a": 10.658, "b": 5.976, "c": 5.889, "beta": 108.29}, "sites": [["Na", "2a", 0, 0, 0], ["Ag", "2d", 0, 0.5, 0.5], ["Re", "4i", 0.2024, 0, 0.6826], ["O", "4i", 0.1504, 0, 0.3731], ["O", "4i", 0.3731, 0, 0.7805], ["O", "8j", 0.1364, 0.233, 0.7797]], "relaxed_in": "r²SCAN+rVV10", "starting_structure": "a calculated one from the Alexandria database"}, "values": {"r²SCAN_gap_without_the_coupling_eV": 2.81, "r²SCAN_gap_with_the_coupling_eV": 2.75, "valence_top_at": "zone-boundary point k = (1, 0, −0.5)", "conduction_bottom_at": "zone-boundary point k = (0.5, 0.5, −0.5)", "valence_spin_splitting_meV": 0, "valence_spin_splitting_coefficient_α_eV_Å": 0, "conduction_spin_splitting_meV": 0, "conduction_spin_splitting_coefficient_α_eV_Å": 0}, "ground_state": {"method": "r²SCAN+rVV10", "program": "dft", "energy_above_hull_meV_per_atom": 73, "magnetic_order": "none"}, "notes_on_the_results": {"notes": ["Without the coupling, neither edge is a threefold level that lies clear of the other bands, so no split-off energy is given.", "The remaining notes are on the crystal's structure and ground state.", "The crystal's relaxation moved far from the starting structure.", "The crystal's strongest bonds, judged by their lengths, formed layers before its relaxation, and now form a three-dimensional network."]}, "run_times": {"this_property": ["r²SCAN single point, 2 runs (12 atoms): 8 s (60 k-points) and 19 s (216 k-points) on 4 vCPUs (Intel Xeon).", "r²SCAN single point with band energies (12 atoms, 60 k-points, bands at 117 k-points): 6 s on 16 vCPUs (Intel Xeon).", "r²SCAN single point with band energies, 2 runs (12 atoms, 60 k-points): 11 s (bands at 17 k-points) and 15 s (bands at 41 k-points) on 4 vCPUs (Intel Xeon).", "r²SCAN+SOC single point with band energies (12 atoms, 60 k-points, with a search for the band edges over many further k-points): 20 s on 16 vCPUs (Intel Xeon).", "Together these used 10 vCPU-minutes."]}}